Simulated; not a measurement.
{"formula": "ScPd2Cu3", "space_group": "C2/c", "property": "Bader charges", "method": {"name": "r²SCAN, with Bader's analysis of the density", "program": "our DFT code", "known_error": "In our tests on over 100 crystals, our DFT code's and VASP's mean charges of an element differed by 0.01 e in the median, and by about 0.3 e at most, in perchlorates, where our DFT code's match a calculation with all the electrons."}, "notes": ["Sites are numbered by element in the order of the structure's list, and are given only where an element's atoms differ by 0.05 e or more.", "A Bader charge is not an oxidation state: in a salt it's usually smaller, and in an alloy it also counts how the atoms share the space.", "Our own script averages the atoms' charges, and gives any maximum of the density on a bond between two like atoms of a non-metal or metalloid to those atoms.", "Electrons between the atoms, as in an electride, count as an atom's unless the density has a maximum there."], "structure": {"cell": {"a": 5.329, "b": 8.1, "c": 7.909, "beta": 98.96}, "sites": [["Sc", "4e", 0, 0.1334, 0.25], ["Pd", "8f", 0.1543, 0.1407, 0.6121], ["Cu", "4e", 0, 0.5812, 0.25], ["Cu", "8f", 0.1572, 0.3832, 0.0494]], "relaxed_in": "r²SCAN", "starting_structure": "a calculated one from the Alexandria database"}, "values": {"mean_charges_e": {"Sc": 1.62, "Pd": -0.69, "Cu": -0.08}, "charges_of_unlike_sites_e": {"Cu1": -0.13, "Cu2": -0.06}, "mean_basin_volumes_Å3": {"Sc": 10.0, "Pd": 18.1, "Cu": 12.7}}, "ground_state": {"method": "r²SCAN", "program": "our DFT code", "energy_above_hull_meV_per_atom": 101, "magnetic_order": "none"}, "run_times": {"this_property": ["Our DFT code, r²SCAN single point with Bader charges (12 atoms, 600 k-points): 42 s on 16 vCPUs (Intel Xeon)."]}}